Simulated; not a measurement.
{"formula": "K2HgSnTe4", "space_group": "I-42m", "property": "refractive index and optical absorption", "method": {"name": "r²SCAN+rVV10 by independent particles, moved to HSE06's gap, without excitons, local fields, phonons or spin–orbit coupling", "program": "dft", "known_error": "In our tests on 54 crystals with direct gaps over 1.2 eV, it missed the refractive index measured below the gap by 3% on average, while Abbe numbers were about a quarter too high, and absorption near the edge was often only half the measured."}, "notes": ["If p, d or f levels of Hg and Te form a band edge, spin–orbit coupling mixes them, which can brighten a weak or forbidden transition, though not one that parity forbids, and can shrink the spread between polarisations.", "The onsets share the error of HSE06's gap. In our tests on 150 semiconductors to which it gave 1 to 4 eV, HSE06 missed the measured gap by 0.3 eV on average, and was up to about 1 eV too narrow in ionic ones.", "Coordinates of k are in the reciprocal axes of the conventional cell.", "The remaining notes are on the crystal's structure and ground state.", "Without spin–orbit coupling, a narrow gap in r²SCAN+rVV10 of a compound of Sb, Te, Hg or Tl can be too wide as well as too narrow.", "With spin–orbit coupling a gap in r²SCAN+rVV10 is usually too narrow, so it needn't be nearer the real one than the gap without."], "caution": "Some of these results are doubtful; see the notes after them.", "structure": {"cell": {"a": 8.576, "c": 7.343}, "sites": [["K", "4c", 0, 0.5, 0], ["Hg", "2a", 0, 0, 0], ["Sn", "2b", 0, 0, 0.5], ["Te", "8i", 0.1781, 0.1781, 0.2616]], "relaxed_in": "r²SCAN+rVV10", "starting_structure": "a calculated one from the Materials Project"}, "values": {"refractive_index_at_long_wavelengths": 2.88, "electronic_permittivity": 8.32, "refractive_index_at_589_nm": 3.6, "refractive_index_at_589_nm_by_polarisation": {"across c": 3.19, "along c": 4.32}, "birefringence_at_long_wavelengths": 0.414, "birefringence_at_589_nm": 1.131, "abbe_number": null, "onset_of_direct_absorption_at_1_per_μm_eV": 1.61, "onset_above_band_gap_eV": 0.51, "onset_of_direct_absorption_at_10_per_μm_eV": 2.05, "direct_absorption_at_589_nm_per_μm": 11, "efficiency_of_an_ideal_solar_cell_0.5_μm_thick_by_direct_absorption_percent": 20.2}, "ground_state": {"method": "r²SCAN+rVV10", "program": "dft", "energy_above_hull_meV_per_atom": 0, "magnetic_order": "none"}, "notes_on_the_results": {"notes": ["Every transition is moved up by 0.41 eV, which makes the least direct gap 1.36 eV, as in HSE06. The band gap in HSE06 is 1.10 eV, and without phonons nothing is absorbed between the two.", "The transition across r²SCAN+rVV10's least direct gap, at the zone-boundary point k = (1, 0, 0), is weak: its Kane energy 2|p|²/m is 0.66 eV, as a mean over polarisations (1.0 across c and 0.00 along c). That is summed over the 3 transitions within about 0.03 eV of the lowest. The first transition at that point whose mean Kane energy is 1 eV or more lies 1.63 eV higher.", "Some polarisation reaches 1 per μm at 1.46 eV, and at 1.90 eV all of them do, a spread of 0.44 eV. By axis, it is first reached at 1.46 eV across c and 1.90 eV along c.", "Up to 8 eV, the mean ε₂, smoothed by 0.1 eV, has 5 peaks, of which the lowest in energy and the most prominent are 11 at 2.8 eV, 8.7 at 3.4 eV, 9.4 at 4.1 eV and 8.6 at 5.0 eV.", "Light of 589 nm lies above the direct gap, so the index there is the real part of a complex one, which we haven't tested and which can change fast with the wavelength. The mean index rises by 0.2607 from 656 to 486 nm, for an Abbe number of 10.0, which doesn't count, since the crystal absorbs at or near those wavelengths.", "Sunlight (AM1.5G) offers 44.3 mA/cm² above the band gap of 1.10 eV, of which a film 500 nm thick on a mirror, with no reflection at its front, absorbs 27.6 by direct transitions. With only the radiative loss of a perfect absorber with that gap, a film's efficiency would be 20.2%.", "Spin–orbit coupling, which is left out, narrows the least direct gap by 0.06 eV, and may move the onsets by as much."]}, "run_times": {"this_property": ["HSE06 single point with band energies (8 atoms, 4×4×4 k-mesh, bands at 3 k-points): 48 s on 16 vCPUs (AMD EPYC).", "r²SCAN+rVV10 single point with independent-particle optics, 2 runs (8 atoms, 5×5×5 k-mesh): 29 s (1 k-point for the optics, 14 empty bands) and 3.0 min (47 empty bands, k·p interpolation between the k-points) on 4 vCPUs (Intel Xeon).", "Together these used 27 vCPU-minutes."]}}